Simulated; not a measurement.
{"formula": "CdMn2SnO6", "space_group": "R3", "property": "relaxed structure and formation energy", "method": {"name": "r²SCAN+U (U = 1.7 eV on Mn)", "program": "dft", "known_error": "On oxides and halides with a U in our tests, it missed measured formation enthalpies by 0.03 eV per atom and volumes by 1% on average. Its competing phases and elements may have used any of our builds. Put on one zero, their energies agreed within 0.13 meV per atom in nine of ten, but about one magnetic run in fifty ended in another state."}, "notes": ["A learned potential took the relaxation's first steps, and DFT finished it. No distortion of lower symmetry was looked for, except any that an order of spins or orbitals brings, so the crystal may be unstable against one.", "The values with spin–orbit coupling rest on a further run, with no atom moved and the spins started along c. All the others leave it out.", "The hull is built from a list of measured and predicted phases of these elements, in the same method. Most of those were relaxed by a learned potential and then loosely by DFT, which in a few left the potential's cell as it was.", "The energies of the metals with a U, and of O₂, F₂ and Cl₂, each have a shift that is fitted to measured formation enthalpies.", "A label such as Mn1 counts that element's sites, in the structure's order.", "The formation energy is relative to hcp Cd, Mn's fitted energy, grey Sn and O₂'s fitted energy.", "Our list of phases has no other structure of this formula, so none was compared.", "In our tests on oxides, the gap in r²SCAN with a U missed measured ones by 0.5 eV on average, and was about as often too wide as too narrow.", "r²SCAN+U can choose the wrong magnetic order, or give one to a crystal that really has none."], "values": {"formation_energy_eV_per_atom": -1.836, "energy_above_hull_meV_per_atom": 50, "band_gap_eV": 0.84, "gap_is_direct": false, "least_direct_gap_eV": 1.03, "density_g_per_cm3": 6.3, "volume_Å3_per_atom": 11.53, "magnetic_order": "ferromagnetic", "kind_of_order_is_decided_in_this_method": true, "net_moment_μB_per_formula_unit": 8.0, "formation_energy_with_spin_orbit_eV_per_atom": -1.833, "band_gap_with_spin_orbit_eV": 0.84, "dimensions_of_bonding": 3, "is_polar": true, "nearest_neighbours_Å": {"Mn–O": 1.92, "Sn–O": 2.05, "Cd–O": 2.21}, "neighbours": {"Cd": "6 O (3 at 2.21 and 3 at 2.45 Å) [CdO₆ octahedron, uneven bonds, angles 67 to 110°]", "Mn1": "6 O (3 at 1.92 and 3 at 1.98 Å) [MnO₆ octahedron, angles 84 to 95°]", "Mn2": "6 O (3 at 2.09 and 3 at 2.26 Å) [MnO₆ octahedron, angles 75 to 99°]", "Sn": "6 O (3 at 2.05 and 3 at 2.11 Å) [SnO₆ octahedron, angles 77 to 105°]", "O1": "2 Mn at 1.98 and 2.09 Å, 1 Sn at 2.05 Å and 1 Cd at 2.45 Å", "O2": "2 Mn at 1.92 and 2.26 Å, 1 Sn at 2.11 Å and 1 Cd at 2.21 Å"}, "shortest_distances_of_other_pairs_Å": {"Mn–Sn": 2.98, "Cd–Mn": 3.09, "Cd–Sn": 3.69, "Mn–Mn": 3.75}, "lowest_mixture_of_other_formulas": [{"formula": "CdMn2O4", "space_group": "I4_1/amd", "share_of_atoms": 0.7, "formation_energy_eV_per_atom": -1.851, "structure_is_from": "the Materials Project"}, {"formula": "SnO2", "space_group": "P4_2/mnm", "share_of_atoms": 0.3, "formation_energy_eV_per_atom": -1.968, "structure_is_from": "the Materials Project"}], "energy_above_that_mixture_meV_per_atom": 50}, "structure": {"cell": {"a": 5.258, "c": 14.441}, "sites": [["Cd", "3a", 0, 0, 0], ["Mn", "3a", 0, 0, 0.2138], ["Mn", "3a", 0, 0, 0.7282], ["Sn", "3a", 0, 0, 0.5215], ["O", "9b", 0.0371, 0.366, 0.7972], ["O", "9b", 0.0666, 0.7292, 0.284]], "relaxed_in": "r²SCAN+U (U = 1.7 eV on Mn)", "before_relaxation": {"source": "a calculated one from the Alexandria database", "space_group": "R3", "cell": {"a": 5.341, "c": 14.633}, "sites": [["Cd", "3a", 0, 0, 0], ["Mn", "3a", 0, 0, 0.2143], ["Mn", "3a", 0, 0, 0.7275], ["Sn", "3a", 0, 0, 0.5213], ["O", "9b", 0.0362, 0.3639, 0.7972], ["O", "9b", 0.0683, 0.7277, 0.2851]]}}, "notes_on_the_results": {"notes": ["Through its 6 O, Cd shares a face with 1 Mn, edges with 3 Mn, and corners with 3 Mn and 6 Sn. Through its 6 O, Mn1 shares a face with 1 Cd, edges with 3 Sn, and corners with 3 Cd and 6 Mn (Mn–O–Mn 134 to 147°). Through its 6 O, Mn2 shares a face with 1 Sn, edges with 3 Cd, and corners with 6 Mn (Mn–O–Mn 134 to 147°) and 3 Sn. Through its 6 O, Sn shares a face with 1 Mn, edges with 3 Mn, and corners with 6 Cd and 3 Mn.", "The relaxed crystal is itself among the listed phases, one from Alexandria.", "Occupations of the d shells' natural orbitals, out of 1 for each spin, with U = 1.7 eV on Mn: Mn1, majority 0.99 × 3, 0.57 × 2 and minority 0.27 × 2, 0.10 × 2, 0.09; Mn2, majority 1.00 × 2, 0.99, 0.95 × 2 and minority 0.10 × 2, 0.04, 0.03 × 2.", "The band gap is indirect, from the zone-boundary point k = (0.5, 0, 0.5) to a point near k = (0.11, 0.31, 0.89). Both edges of the gap belong to the majority spin. The least direct gap within one spin lies at the zone-boundary point k = (0.5, 0, 0.5). Here k is in the reciprocal axes of the conventional cell."]}, "run_times": {"relaxation_and_ground_state": ["The learned potential PET-OMat, first guess at the structure, which DFT may not use (10 atoms): 15 s on 4 vCPUs (AMD EPYC).", "r²SCAN+U single point, 6 runs (10 atoms, spin-polarised): from 18 s (98 k-points) to 39 s (7×7×7 k-mesh) on 4 vCPUs (Intel Xeon), summing to 2.5 min.", "r²SCAN+U single point, 11 runs (spin-polarised): from 9 s (20 atoms, 98 k-points, light settings) to 2.7 min (40 atoms, 128 k-points) on 16 vCPUs (Intel Xeon), summing to 8.2 min.", "r²SCAN+U relaxation, 5 runs (spin-polarised): from 16 s (20 atoms, 49 k-points, 7 steps) to 2.2 min (40 atoms, 50 k-points, 5 steps) on 16 vCPUs, summing to 3.6 min.", "r²SCAN+U single point with band energies, 3 runs (10 atoms, 8×8×8 k-mesh, spin-polarised): from 14 s (bands at 174 k-points) to 20 s (bands at 15 k-points) on 16 vCPUs, summing to 49 s.", "r²SCAN+U single point with band energies (10 atoms, 100 k-points, bands at 17 k-points, spin-polarised): 20 s on 4 vCPUs (Intel Xeon).", "r²SCAN+U+SOC single point with band energies (10 atoms, 100 k-points, bands at 17 k-points): 13 s on 16 vCPUs (Intel Xeon).", "Together these used 3.6 vCPU-hours."]}}